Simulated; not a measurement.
{"formula": "Cu2MgO4", "space_group": "I4_1/a", "property": "surface energy and band edges", "of": {"face": "(2 1 1)", "terminations": ["MgO, with Cu3O2 at 0.27 Å beneath it as cut", "O, with O at 0.11 Å and Cu at 0.73 Å beneath it as cut"]}, "method": {"name": "r²SCAN on a slab", "program": "dft"}, "notes": ["The cut breaks 13.9 Mg–O (2.19 to 2.33 Å) and 10.4 Cu–O (1.82 to 1.83 Å) bonds per nm², for the two new faces together.", "The slab's two sides differ, so its energy and stress are their means, and any pair of numbers is in the order of the terminations.", "The slab is bare and stoichiometric. A learned potential (PET-OMat) chose its cut.", "The remaining notes are on the crystal's structure and ground state.", "In our tests on oxides and fluorides of Cu or Ag that is beyond divalent, the gap in r²SCAN was typically 45 to 65% narrower than HSE06's, which may itself be too wide."], "caution": "Some of these results are doubtful; see the notes after them.", "structure": {"origin_choice": 2, "cell": {"a": 5.368, "c": 9.313}, "sites": [["Cu", "8c", 0, 0, 0], ["Mg", "4b", 0, 0.25, 0.625], ["O", "16f", 0.1569, 0.0468, 0.8272]], "relaxed_in": "r²SCAN", "starting_structure": "a calculated one from the Materials Project", "slab": {"atoms": 112, "thickness_A": 18.6, "surface_cell": {"a": 6.01, "b": 9.68, "gamma": 97.0}}}, "values": {"mean_surface_energy_J_per_m2": null, "ionisation_energy_eV": null, "electron_affinity_eV": null}, "ground_state": {"method": "r²SCAN", "program": "dft", "energy_above_hull_meV_per_atom": 12, "magnetic_order": "none"}, "notes_on_the_results": {"notes": ["As cut, the slab has an electric field inside, from a polar cut or from charge that passes between its sides, and it wasn't relaxed. Another termination of this face needn't have one. Such a field tilts a slab's levels, and makes its energy depend on its thickness. So its figures are unreliable, and none is given as a value.", "The remaining notes are on the crystal's structure and ground state.", "The crystal's relaxation moved far from the starting structure."], "on_the_method": {"known_error": "None applies, since it gives no value."}}, "run_times": {"this_property": ["The learned potential PET-OMat, first guess at the structure, which DFT may not use (14 atoms): 7 s on 4 vCPUs (Intel Xeon).", "The learned potential PET-OMat, screening and relaxations of candidate slabs, 3 runs (at most 128 atoms): from 2.0 min (1 face) to 10 min (12 faces) on 16 vCPUs, summing to 15 min.", "r²SCAN single point, 22 runs: from 10 s (28 atoms, 120 k-points) to 17 min (112 atoms, 54 k-points, cell with vacuum) on 16 vCPUs, summing to 94 min.", "r²SCAN single point, 2 runs (14 atoms): 40 s (225 k-points) and 48 s (240 k-points) on 4 vCPUs (Intel Xeon).", "r²SCAN relaxation in a fixed cell, 9 runs (cell with vacuum): from 86 s (84 atoms, 24 k-points, 5 steps) to 16 min (140 atoms, 24 k-points, 8 steps) on 16 vCPUs, summing to 43 min.", "r²SCAN single point with band energies, 2 runs (54 k-points, bands at 17 k-points, cell with vacuum): 4.0 min (112 atoms) and 17 min (140 atoms) on 16 vCPUs.", "r²SCAN single point with band energies, 2 runs (14 atoms, bands at 1 k-point): 12 s (5×5×5 k-mesh) and 13 s (128 k-points) on 4 vCPUs (Intel Xeon).", "HSE06 single point with band energies (14 atoms, 5×5×5 k-mesh, bands at 1 k-point): 34 s on 16 vCPUs (Intel Xeon).", "HSE06 single point, 3 runs (cell with vacuum): from 17 min (84 atoms, 8 k-points) to 20 min (84 atoms, 12 k-points) on 16 vCPUs (Intel Xeon), summing to 55 min.", "Together these used 61 vCPU-hours.", "These runs were for 5 cuts of its faces together."]}}